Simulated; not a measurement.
{"formula": "GaAl4Sb5", "space_group": "Imm2", "property": "lattice thermal conductivity", "of": {"temperature_K": 300}, "method": {"name": "the phonons' Boltzmann equation with three-phonon, four-phonon and isotope scattering, and wave-like tunnelling between branches, on forces from r²SCAN+rVV10", "program": "The DFT code, phono3py 4.13 and FourPhonon 1.3, with our own scripts for the force constants", "known_error": "In our test of r²SCAN near 300 K on 44 crystals that are bonded in three dimensions, it lay typically 13% above single crystals' measured values and 50% above polycrystals', and one in ten was off by a factor of 2."}, "notes": ["Ga and Al are ordered here on sites with like surroundings, over which a real sample may mix them at random. The conductivity is the ordered model's. Scattering by disorder is left out, so the disordered alloy's may be several times lower, above all where it mixes unlike masses.", "The conductivity is a mean over directions, for the perfect lattice as it is at 0 K, whether or not that survives to this temperature.", "The force constants were fitted to the forces in 142 randomly displaced supercells, with Born charges found by perturbation theory with r²SCAN.", "The strongest bonds set the cubic forces' share, which says little of a loosely held atom.", "The carriers' medians are weighted by the heat that each mode carries, and that of the free path needn't be the product of the other two. These medians follow whichever modes still carry the heat, so more scattering can raise them.", "Branches are counted from the lowest at each wavevector.", "The phonons' mesh has 990 wavevectors, and a listed mode's share of the heat is that of all its equivalent wavevectors together. The modes nearest Γ also stand for the longer waves that the mesh misses, so their shares, and those of the lowest frequencies, depend on the mesh. The four-phonon rates are sampled at random, so the lifetime and share of a mode that is scattered mostly that way can be far off.", "The grains' walls are taken to scatter every phonon. The values by axis within one grain have the bulk crystal's tunnelling.", "An element's sites are numbered in the order in which the structure lists them.", "Wavevectors q are in the reciprocal axes of the conventional cell. After ≡ comes the shortest equivalent one.", "The values leave out spin–orbit coupling.", "The remaining notes are on the crystal's structure and ground state.", "The gap in r²SCAN+rVV10 is typically 20 to 30% too narrow, by our tests.", "With spin–orbit coupling a gap in r²SCAN+rVV10 is usually too narrow, so it needn't be nearer the real one than the gap without."], "values": {"conductivity_W_per_m_K": 37, "conductivity_by_axis_W_per_m_K": {"a": 42, "b": 33, "c": 37}, "isotopically_pure_conductivity_W_per_m_K": 38, "conductivity_in_100_nm_grains_W_per_m_K": 9.4, "conductivity_by_axis_within_one_100_nm_grain_W_per_m_K": {"a": 12, "b": 7.0, "c": 9.2}, "frequency_below_which_heat_is_carried_in_100_nm_grains_cm-1": {"50%": 70, "90%": 121}, "percent_of_heat_by_the_lowest_three_branches_in_100_nm_grains": 34, "lattice_thermal_diffusivity_mm2_per_s": 28, "isochoric_heat_capacity_MJ_per_m3_K": 1.31, "heat_carriers": {"median_free_path_nm": 750, "median_speed_km_per_s": 2.5, "median_lifetime_ps": 310, "percent_of_heat_capacity_that_carries_half_the_heat": 0.83}, "frequency_below_which_heat_is_carried_cm-1": {"50%": 39, "90%": 90}, "percent_of_heat_by_frequency_cm-1": {"0 to 40": 52, "40 to 60": 25, "60 to 80": 9, "80 to 100": 8, "100 to 120": 4, "over 120": 3}, "percent_of_heat_by_branch": {"1": 23, "2": 26, "3": 23, "4": 4, "5": 2, "6": 2, "7 to 30": 19}, "modes_that_carry_the_most_heat": [{"branch": 3, "at": "q = (1/15, 1/3, 0)", "equivalent_wavevectors": 4, "frequency_cm-1": 32, "speed_km_per_s": 4.3, "lifetime_ps": 710, "percent_of_heat": 3.2}, {"branch": 3, "at": "q = (0, 1/3, 0)", "equivalent_wavevectors": 2, "frequency_cm-1": 24, "speed_km_per_s": 4.7, "lifetime_ps": 950, "percent_of_heat": 3.0}, {"branch": 3, "at": "q = (0, 1/3, 1/11)", "equivalent_wavevectors": 4, "frequency_cm-1": 35, "speed_km_per_s": 4.8, "lifetime_ps": 520, "percent_of_heat": 2.9}, {"branch": 3, "at": "q = (1/15, 0, 0)", "equivalent_wavevectors": 2, "frequency_cm-1": 25, "speed_km_per_s": 4.7, "lifetime_ps": 840, "percent_of_heat": 2.7}, {"branch": 3, "at": "q = (1/15, 1/3, 1/11)", "equivalent_wavevectors": 8, "frequency_cm-1": 41, "speed_km_per_s": 4.3, "lifetime_ps": 310, "percent_of_heat": 2.5}, {"branch": 3, "at": "q = (1/15, 0, 1/11)", "equivalent_wavevectors": 4, "frequency_cm-1": 35, "speed_km_per_s": 4.8, "lifetime_ps": 370, "percent_of_heat": 2.1}, {"branch": 3, "at": "q = (0, 0, 1/11)", "equivalent_wavevectors": 2, "frequency_cm-1": 22, "speed_km_per_s": 4.3, "lifetime_ps": 730, "percent_of_heat": 1.9}, {"branch": 2, "at": "q = (1/15, 1/3, 1/11)", "equivalent_wavevectors": 8, "frequency_cm-1": 26, "speed_km_per_s": 2.9, "lifetime_ps": 480, "percent_of_heat": 1.7}], "heat_capacity_weighted_anharmonic_linewidth_percent_of_frequency": 0.33, "cubic_forces_at_classical_thermal_displacements_percent_of_harmonic": 17, "four_phonon_percent_of_heat_carrying_phonons_scattering": 16, "tunnelling_percent_of_conductivity": 0}, "structure": {"cell": {"a": 4.35, "b": 21.729, "c": 6.142}, "sites": [["Ga", "2a", 0, 0, 0], ["Al", "4d", 0, 0.1996, 0.0005], ["Al", "4d", 0, 0.4004, 0.0001], ["Sb", "2b", 0, 0.5, 0.7476], ["Sb", "4d", 0, 0.0994, 0.7503], ["Sb", "4d", 0, 0.2999, 0.7506]], "relaxed_in": "r²SCAN+rVV10", "starting_structure": "a calculated one from the Materials Project"}, "ground_state": {"method": "r²SCAN+rVV10", "program": "dft", "energy_above_hull_meV_per_atom": 1, "magnetic_order": "none"}, "notes_on_the_results": {"notes": ["The conductivity would be 28% higher without four-phonon scattering, and 2% higher in the relaxation-time approximation.", "Our own correction for the longest sound waves, which phono3py's mesh samples poorly, gives 12% of the conductivity.", "By the fitted force constants, the lowest optical mode at Γ is 52 cm⁻¹, moving the atoms mostly along a, with 71% of its kinetic energy on Sb (36% on Sb3 and 34% on Sb1) and 21% on Ga; and the lowest mode of the waves that double the cell, at the zone-boundary point q = (0, 0, 1) ≡ (0, 1, 0), is 31 cm⁻¹, moving the atoms mostly along a, with 72% of its kinetic energy on Sb (35% on Sb2 and 32% on Sb1) and 19% on Ga. Under 40 cm⁻¹ the fit can be off by tens of cm⁻¹, and can hide a weak instability.", "A separate calculation of its harmonic spectrum, by frozen waves, found no imaginary mode at its own wavevectors."]}, "run_times": {"this_property": ["Drawing of randomly displaced supercells: 1 s on 4 vCPUs (AMD EPYC).", "r²SCAN+rVV10 single point, 146 runs: from 7 s (40 atoms, 6 k-points) to 24 s (50 atoms, 6 k-points) on 16 vCPUs (AMD EPYC), summing to 29 min.", "r²SCAN DFPT permittivity and Born charges with their ground state (10 atoms, 64 k-points, 432-point k-mesh for the density and further k-points of its own for the field's response): 61 s on 16 vCPUs (Intel Xeon).", "phono3py and FourPhonon, phonon Boltzmann transport with three-phonon scattering and randomly sampled four-phonon processes, after a fit of force constants to given forces (10 atoms, 990 three-phonon q-points): 4.3 min on 16 vCPUs (Intel Xeon).", "Together these used 9.2 vCPU-hours."]}}